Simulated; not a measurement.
{"formula": "RbCN3O6", "space_group": "P2_1/c", "property": "band gap", "method": {"name": "HSE06, without phonons or spin–orbit coupling, but for the values that name the coupling", "program": "dft", "known_error": "In our tests on 150 semiconductors to which it gave 1 to 4 eV, HSE06 missed the measured gap by 0.3 eV on average, and was up to about 1 eV too narrow in ionic ones."}, "notes": ["HSE06's band edges were sought on its k-mesh, at points where the ground state's bands lie at or near their edges, and where its own levels pointed to a narrower gap. So a place that symmetry doesn't fix is usually taken from those bands, and is only rough.", "Coordinates of k are in the reciprocal axes of the conventional cell."], "structure": {"cell": {"a": 7.825, "b": 8.24, "c": 11.076, "beta": 124.46}, "sites": [["Rb", "4e", 0.1175, 0.113, 0.3751], ["C", "4e", 0.4036, 0.6138, 0.6216], ["N", "4e", 0.2735, 0.5312, 0.6533], ["N", "4e", 0.3207, 0.7322, 0.5127], ["N", "4e", 0.3909, 0.0612, 0.8062], ["O", "4e", 0.1295, 0.7493, 0.9357], ["O", "4e", 0.1377, 0.6075, 0.6526], ["O", "4e", 0.2951, 0.0802, 0.8636], ["O", "4e", 0.3103, -0.0035, 0.6845], ["O", "4e", 0.3039, 0.1148, 0.1805], ["O", "4e", 0.4371, 0.6846, 0.9958]], "relaxed_in": "r²SCAN", "starting_structure": "a calculated one from the Materials Cloud three-dimensional crystals database, as copied in the data set Massive Atomic Diversity"}, "values": {"band_gap_eV": 3.63, "gap_type": "indirect, but nearly direct", "valence_top_at": "zone-boundary point k = (0.5, 0.5, −0.5)", "conduction_bottom_at": "zone-boundary point k = (0.5, 0, −0.5)", "least_direct_gap_eV": 3.65, "least_direct_gap_at": "near k = (0.33, 0, −0.33)", "band_gap_with_spin_orbit_eV": 3.63}, "ground_state": {"method": "r²SCAN", "program": "dft", "energy_above_hull_meV_per_atom": 472, "band_gap_eV": 2.57, "magnetic_order": "none"}, "notes_on_the_results": {"notes": ["Spin–orbit coupling doesn't change the gap in r²SCAN on this structure, and so is taken not to change HSE06's."]}, "run_times": {"this_property": ["HSE06 single point with band energies (44 atoms, 3×3×3 k-mesh, bands at 8 k-points): 50 s on 32 vCPUs (Intel Xeon).", "r²SCAN+SOC single point with band energies (44 atoms, 3×3×3 k-mesh, with a search for the band edges over many further k-points): 43 s on 16 vCPUs (Intel Xeon).", "Together these used 38 vCPU-minutes.", "Of these, the runs added for a study of the band edges with spin–orbit coupling (methods run: r²SCAN+SOC) used 11 vCPU-minutes.", "A calculation may also rest on runs that weren't added for it."]}}